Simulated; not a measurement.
{"formula": "K2PbI4", "space_group": "Cmmm", "property": "refractive index and optical absorption", "method": {"name": "r²SCAN+rVV10 by independent particles, moved to HSE06's gap, without excitons, local fields, phonons or spin–orbit coupling", "program": "dft", "known_error": "In our tests on 54 crystals with direct gaps over 1.2 eV, it missed the refractive index measured below the gap by 3% on average, while Abbe numbers were about a quarter too high, and absorption near the edge was often only half the measured."}, "notes": ["If p, d or f levels of Pb and I form a band edge, spin–orbit coupling mixes them, which can brighten a weak or forbidden transition, though not one that parity forbids, and can shrink the spread between polarisations.", "The onsets share the error of HSE06's gap. In our tests on ten halides of Tl or Pb, HSE06 without spin–orbit coupling missed the measured gap by 0.3 eV on average, either way.", "If this is a halide perovskite, its gap with the coupling is far too narrow: in our tests by 0.5 eV with germanium, and in static cubic cells by 1.1 to 2.1 with tin and 1.5 with lead.", "Coordinates of k are in the reciprocal axes of the conventional cell.", "The remaining notes are on the crystal's structure and ground state.", "Without spin–orbit coupling, the gap in r²SCAN+rVV10 of a halide of Tl or Pb is typically about 10% too narrow.", "With spin–orbit coupling a gap in r²SCAN+rVV10 is usually too narrow, so it needn't be nearer the real one than the gap without."], "caution": "Some of these results are doubtful; see the notes after them.", "structure": {"cell": {"a": 10.011, "b": 13.848, "c": 4.739}, "sites": [["K", "4e", 0.25, 0.25, 0], ["Pb", "2c", 0.5, 0, 0.5], ["I", "4g", 0.2752, 0, 0], ["I", "4j", 0, 0.2656, 0.5]], "relaxed_in": "r²SCAN+rVV10", "starting_structure": "a calculated one from the Alexandria database"}, "values": {"refractive_index_at_long_wavelengths": 1.96, "electronic_permittivity": 3.83, "refractive_index_at_589_nm": 2.05, "refractive_index_at_589_nm_by_polarisation": {"along a": 2.02, "along b": 2.04, "along c": 2.09}, "birefringence_at_long_wavelengths": 0.051, "birefringence_at_589_nm": 0.068, "abbe_number": 14, "onset_of_direct_absorption_at_1_per_μm_eV": 3.89, "onset_above_band_gap_eV": 0.21, "onset_of_direct_absorption_at_10_per_μm_eV": 4.29, "direct_absorption_at_589_nm_per_μm": 0, "efficiency_of_an_ideal_solar_cell_0.5_μm_thick_by_direct_absorption_percent": 0.1}, "ground_state": {"method": "r²SCAN+rVV10", "program": "dft", "energy_above_hull_meV_per_atom": 18, "magnetic_order": "none"}, "notes_on_the_results": {"notes": ["Every transition is moved up by 0.40 eV, which makes the least direct gap 3.89 eV, as in HSE06. The band gap in HSE06 is 3.68 eV, and without phonons nothing is absorbed between the two.", "The transition across r²SCAN+rVV10's least direct gap, at the zone-boundary point k = (0.5, 0.5, 0), is weak: its Kane energy 2|p|²/m is 0.84 eV, as a mean over polarisations (2.0 along a, 0.55 along b and 0.00 along c). The first transition at that point whose mean Kane energy is 1 eV or more lies 0.37 eV higher.", "Some polarisation reaches 1 per μm at 3.89 eV, and at 4.25 eV all of them do, a spread of 0.36 eV. By axis, it is first reached at 3.89 eV along a, 3.90 eV along b and 4.16 eV along c.", "Up to 11 eV, the mean ε₂, smoothed by 0.1 eV, has peaks of 9.3 at 5.2 eV, 4.7 at 7.7 eV and 3.9 at 9.1 eV.", "Spin–orbit coupling, which is left out, narrows the least direct gap by 0.70 eV, and may move the onsets by as much. A solar cell's efficiency could be far from this one.", "The remaining notes are on the crystal's structure and ground state.", "Another structure of this formula, one built by analogy with a form of Rb₂PbI₄, in space group Pbam, lies 16 meV per atom below the crystal."]}, "run_times": {"this_property": ["HSE06 single point with band energies (7 atoms, 16 k-points, bands at 1 k-point): 14 s on 16 vCPUs (Intel Xeon).", "r²SCAN+rVV10 single point with independent-particle optics (7 atoms, 54 k-points, 104 bands, k·p interpolation between the k-points): 92 s on 4 vCPUs (Intel Xeon).", "r²SCAN+rVV10 single point with independent-particle optics (7 atoms, 54 k-points, 1 k-point for the optics, 21 empty bands): 29 s on 4 vCPUs (Intel Xeon).", "Together these used 12 vCPU-minutes."]}}